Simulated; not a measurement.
{"formula": "SrGa2O4", "space_group": "P2_1/c", "property": "dielectric response", "method": {"name": "r²SCAN perturbation theory, at 0 K", "program": "dft", "known_error": "In our tests against measurements, in r²SCAN, electronic permittivities of main-group and closed-shell compounds were typically 4% too high (65 crystals), and static ones under 20 were 4% off (85, mostly measured at room temperature)."}, "notes": ["The indices and the reflectance, at normal incidence, hold well below the gap and above the vibrations, and the polarisability is by Clausius and Mossotti's relation. A single permittivity is a mean over directions, and the single index and the reflectance follow from the mean electronic permittivity. The principal indices are listed lowest first, and the birefringence is their spread.", "Tensors have x along a and y in the plane of a and b, and a Born tensor is that of the atom at its site's listed position, with a row for each direction of the field. An element's sites are numbered in the structure's order.", "The listed frequencies are harmonic, at Γ and transverse, with each degenerate set given once. Stability away from Γ wasn't calculated.", "The remaining notes are on the crystal's structure and ground state.", "The gap in r²SCAN is typically 20 to 30% too narrow, by our tests."], "structure": {"cell": {"a": 8.387, "b": 8.99, "c": 10.687, "beta": 93.98}, "sites": [["Sr", "4e", 0.0041, 0.2119, 0.3692], ["Sr", "4e", 0.4639, 0.7374, 0.151], ["Ga", "4e", 0.1777, 0.0559, 0.1402], ["Ga", "4e", 0.2201, 0.5645, 0.3697], ["Ga", "4e", 0.2945, 0.1078, 0.6206], ["Ga", "4e", 0.3043, 0.5948, 0.8901], ["O", "4e", 0.0212, 0.0114, 0.8203], ["O", "4e", 0.1524, 0.2439, 0.076], ["O", "4e", 0.2173, 0.5647, 0.0419], ["O", "4e", 0.2261, 0.7495, 0.2926], ["O", "4e", 0.2594, 0.5859, 0.5395], ["O", "4e", 0.2829, 0.0792, 0.2983], ["O", "4e", 0.3516, 0.0585, 0.7859], ["O", "4e", 0.4903, 0.161, 0.5669]], "relaxed_in": "r²SCAN", "starting_structure": "a calculated one from the Materials Project"}, "values": {"static_permittivity": 9.88, "electronic_permittivity": 3.17, "ionic_permittivity": 6.7, "refractive_index": 1.78, "principal_refractive_indices": [1.76, 1.785, 1.799], "birefringence": 0.039, "reflectance_below_the_gap": 0.079, "electronic_polarisability_Å3_per_formula_unit": 10.1, "static_permittivity_tensor": [[9.82, 0, -1.27], [0, 10.2, 0], [-1.27, 0, 9.62]], "electronic_permittivity_tensor": [[3.1, 0, 0.01], [0, 3.19, 0], [0.01, 0, 3.23]], "born_charges_e": [{"site": "Sr1", "mean": 2.48, "tensor": [[2.53, 0.08, 0.17], [0.02, 2.42, 0.02], [0.13, 0.07, 2.5]]}, {"site": "Sr2", "mean": 2.48, "tensor": [[2.56, -0.04, 0.06], [-0.07, 2.42, 0.26], [0.1, 0.22, 2.45]]}, {"site": "Ga1", "mean": 2.66, "tensor": [[2.49, 0.24, -0.01], [-0.18, 2.73, -0.16], [0.02, 0.22, 2.75]]}, {"site": "Ga2", "mean": 2.69, "tensor": [[2.55, 0.19, -0.16], [-0.06, 2.67, -0.08], [-0.25, 0.25, 2.85]]}, {"site": "Ga3", "mean": 2.67, "tensor": [[2.63, -0.07, -0.21], [-0.27, 2.74, -0.13], [0.11, 0.11, 2.63]]}, {"site": "Ga4", "mean": 2.66, "tensor": [[2.5, 0.15, 0.28], [0, 2.68, -0.27], [0, 0.09, 2.8]]}, {"site": "O1", "mean": -1.95, "tensor": [[-2.55, 0.03, 0], [0.08, -1.82, -0.08], [0.04, -0.08, -1.48]]}, {"site": "O2", "mean": -1.94, "tensor": [[-1.62, -0.47, -0.26], [-0.36, -2.42, 0.16], [-0.23, 0.19, -1.77]]}, {"site": "O3", "mean": -1.97, "tensor": [[-1.76, 0.14, 0.24], [0.16, -1.99, 0.25], [0.21, 0.29, -2.17]]}, {"site": "O4", "mean": -1.98, "tensor": [[-1.67, -0.4, -0.16], [-0.26, -2.41, -0.05], [-0.11, -0.06, -1.88]]}, {"site": "O5", "mean": -1.93, "tensor": [[-1.53, -0.35, 0.05], [-0.33, -1.79, 0.2], [0.08, 0.17, -2.46]]}, {"site": "O6", "mean": -1.96, "tensor": [[-1.76, 0.01, -0.45], [0.04, -1.92, 0.28], [-0.37, 0.28, -2.2]]}, {"site": "O7", "mean": -1.95, "tensor": [[-1.77, -0.47, 0.32], [-0.41, -1.92, 0.26], [0.1, 0.27, -2.15]]}, {"site": "O8", "mean": -1.96, "tensor": [[-2.6, -0.03, 0.15], [-0.08, -1.41, 0.1], [0.15, 0.1, -1.88]]}], "infrared_active_frequencies_cm-1": [52, 62, 67, 76, 86, 90, 105, 107, 114, 114, 121, 122, 123, 127, 132, 133, 137, 142, 157, 163, 163, 171, 176, 179, 182, 186, 198, 204, 209, 214, 220, 221, 221, 237, 245, 249, 250, 252, 257, 259, 270, 275, 279, 287, 289, 300, 321, 337, 364, 444, 447, 454, 459, 477, 484, 491, 504, 508, 513, 526, 526, 535, 545, 581, 588, 637, 644, 651, 651, 663, 667, 685, 696, 727, 728, 743, 745, 763, 765, 768, 771], "permittivity_that_each_adds": [0.05, 0.01, 0.26, 0.24, 0.33, 0.02, 0.26, 0.0, 0.1, 0.14, 0.31, 0.15, 0.02, 0.24, 0.39, 0.27, 0.16, 0.13, 0.04, 0.01, 0.43, 0.09, 0.0, 0.02, 0.02, 0.02, 0.0, 0.04, 0.03, 0.13, 0.0, 0.01, 0.1, 0.13, 0.06, 0.0, 0.0, 0.01, 0.01, 0.18, 0.17, 0.14, 0.04, 0.02, 0.1, 0.0, 0.24, 0.1, 0.02, 0.13, 0.08, 0.04, 0.01, 0.01, 0.02, 0.01, 0.09, 0.29, 0.05, 0.04, 0.13, 0.05, 0.0, 0.02, 0.0, 0.1, 0.0, 0.03, 0.04, 0.11, 0.05, 0.05, 0.05, 0.01, 0.02, 0.0, 0.0, 0.01, 0.0, 0.01, 0.0], "other_optical_frequencies_cm-1": [54, 66, 69, 73, 79, 83, 88, 98, 98, 101, 107, 109, 115, 116, 118, 119, 122, 132, 137, 139, 140, 145, 152, 162, 168, 175, 179, 188, 189, 198, 202, 205, 207, 213, 224, 225, 234, 240, 246, 253, 256, 259, 272, 275, 290, 297, 315, 316, 328, 344, 356, 358, 443, 446, 453, 456, 489, 497, 504, 504, 512, 518, 522, 538, 542, 543, 570, 583, 635, 637, 651, 660, 662, 674, 681, 685, 693, 721, 739, 750, 757, 760, 763, 763], "highest_polar_longitudinal_frequency_cm-1": 783}, "measured": ["Measured: static permittivity 9.2 (ceramic, microwave frequency, sintered at 1275 C)."], "ground_state": {"method": "r²SCAN", "program": "dft", "energy_above_hull_meV_per_atom": 0, "magnetic_order": "none"}, "notes_on_the_results": {"notes": ["Of the 6.70 that the ions add to the mean permittivity, 0.43 comes from the vibration at 163 cm⁻¹ (kinetic energy 51% Sr, 25% O and 24% Ga). The lowest vibration that adds 0.1 or more is at 67 cm⁻¹ (59% Sr, 24% O and 17% Ga), and adds 0.26. The polar vibrations' mean frequency, weighted by what each adds and taken over inverse squares, is 140 cm⁻¹. That leaves out those under 67 cm⁻¹, which together add only 0.06.", "The lowest optical vibration's kinetic energy is 42% Sr, 31% Ga and 27% O, and the highest one's 94% O.", "The structure's symmetry forbids piezoelectricity."]}, "run_times": {"this_property": ["r²SCAN DFPT Γ-point phonons, permittivity and Born charges with their ground state (56 atoms, 12 k-points, further k-points of its own for the field's response): 7.0 min on 16 vCPUs (AMD EPYC)."]}}